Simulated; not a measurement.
{"formula": "PbSiO3", "space_group": "P2/c", "property": "orbital make-up of the electronic states", "method": {"name": "r²SCAN, with Löwdin's projections of the states", "program": "our DFT code", "known_error": "In our tests on 61 crystals, our DFT code and VASP agreed within 0.05 eV on a centre and 1 point on a share nine times in ten, but another choice of orbitals often changes a share by 10 to 60% of itself, and typically moves a centre by 0.1 eV, or by 0.3 for an early metal's d and 0.7 for a metal's p."}, "notes": ["Our DFT code projects the states on free atoms' orbitals, made orthogonal by Löwdin's method, and our own script averages over energy, so counts and shares are approximate.", "A shell's centre is the mean energy of the middle 80% of its filled states, over all its element's atoms, and its marks are the means around their 10% and 90% points. Its count includes its share of the bonds, so a formally empty shell has one too.", "What a shell has below the lowest energy that is counted, as in the 2s bands of N, O and F, is left out, so its count can be short.", "Energies are from the valence-band top, and states are counted down to −12 eV, or −17 for Pb 6s. A shell may have gaps between its marks, so its centre is a mean and needn't be a level. Weight in a distant band can pull a mark far out, and the centre too.", "The shares of the highest filled and the lowest empty state are means over any states that are degenerate with them. Those within 0.3 eV can differ, since a flatter band nearby can outweigh that state.", "The rest of the states lies in shells that aren't named, such as most elements' outer s, or in no orbital, as between the atoms.", "These states are calculated without spin–orbit coupling, which would split Pb 6p.", "The remaining notes are on the crystal's structure and ground state.", "The gap in r²SCAN is typically 20 to 30% too narrow, by our tests.", "With spin–orbit coupling a gap in r²SCAN is usually too narrow, so it needn't be nearer the real one than the gap without."], "caution": "The crystal's structure or ground state is in some doubt; see the notes after the results.", "structure": {"cell": {"a": 11.251, "b": 7.059, "c": 13.023, "beta": 119.75}, "sites": [["Pb", "4g", 0.1284, 0.4395, 0.1747], ["Pb", "4g", 0.1998, 0.1942, 0.9002], ["Pb", "4g", 0.4365, 0.117, 0.3464], ["Si", "4g", 0.1382, 0.0943, 0.6079], ["Si", "4g", 0.2497, 0.3194, 0.4623], ["Si", "4g", 0.4634, 0.3729, 0.8456], ["O", "2a", 0, 0, 0], ["O", "2f", 0.5, 0.7268, 0.25], ["O", "4g", 0.1006, 0.2153, 0.695], ["O", "4g", 0.1412, 0.4552, 0.3567], ["O", "4g", 0.1839, 0.2611, 0.5456], ["O", "4g", 0.2465, 0.0734, 0.1688], ["O", "4g", 0.2832, 0.1313, 0.4114], ["O", "4g", 0.3629, 0.4482, 0.2887], ["O", "4g", 0.388, 0.4444, 0.5445], ["O", "4g", 0.4002, 0.209, 0.8912]], "relaxed_in": "r²SCAN", "starting_structure": "a measured one from the Crystallography Open Database"}, "values": {"filled_shells": {"Pb 6s": {"electrons_per_atom": 1.8, "centre_eV": -5.38, "lower_mark_eV": -7.7, "upper_mark_eV": -0.7}, "Pb 6p": {"electrons_per_atom": 1.0, "centre_eV": -3.09, "lower_mark_eV": -5.5, "upper_mark_eV": -0.9}, "Si 3p": {"electrons_per_atom": 0.9, "centre_eV": -4.93, "lower_mark_eV": -7.7, "upper_mark_eV": -2.4}, "O 2p": {"electrons_per_atom": 5.1, "centre_eV": -3.11, "lower_mark_eV": -6.8, "upper_mark_eV": -1.1}}, "shares_within_0.3_eV_of_the_valence_band_top_percent": {"O 2p": 64, "Pb 6s": 23, "Pb 6p": 11, "Si 3p": 1, "the rest": 2}, "shares_within_0.3_eV_of_the_conduction_band_bottom_percent": {"Pb 6p": 76, "O 2p": 8, "Si 3p": 1, "Pb 6s": 1, "the rest": 14}, "shares_of_the_highest_filled_state_percent": {"O 2p": 65, "Pb 6s": 22, "Pb 6p": 11, "Si 3p": 1, "the rest": 1}, "shares_of_the_lowest_empty_state_percent": {"Pb 6p": 76, "O 2p": 8, "Si 3p": 1, "Pb 6s": 1, "the rest": 15}}, "ground_state": {"method": "r²SCAN", "program": "our DFT code", "energy_above_hull_meV_per_atom": 0, "magnetic_order": "none"}, "notes_on_the_results": {"notes": ["The remaining notes are on the crystal's structure and ground state.", "The ground state's band edges weren't searched for again with spin–orbit coupling, so its gap with that may be too wide."]}, "run_times": {"this_property": ["Our DFT code, r²SCAN single point with density of states (60 atoms, 36 k-points, 240-point k-mesh for the density of states): 4.2 min on 16 vCPUs (AMD EPYC)."]}}